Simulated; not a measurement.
{"formula": "Zr3Co7Ni2", "space_group": "R-3m", "property": "relaxed structure and formation energy", "method": {"name": "r²SCAN", "program": "dft", "known_error": "On magnetic metals in our tests, it missed measured formation enthalpies by 0.08 eV per atom and volumes by 2% on average. Its competing phases and elements may have used any of our builds. Put on one zero, their energies agreed within 0.13 meV per atom in nine of ten, but about one magnetic run in fifty ended in another state."}, "notes": ["A learned potential took the relaxation's first steps, and DFT finished it. No distortion of lower symmetry was looked for, except any that an order of spins or orbitals brings, so the crystal may be unstable against one.", "The hull is built from a list of measured and predicted phases of these elements, in the same method. Most of those were relaxed by a learned potential and then loosely by DFT, which in a few left the potential's cell as it was.", "In our tests the cohesive energies of 22 transition metals missed by 0.4 eV per atom on average, and a compound carries its elements' errors in proportion.", "The states at the Fermi level are averaged over about 0.1 eV.", "A label such as Zr1 counts that element's sites, in the structure's order.", "The formation energy is relative to ω-Zr (lower in r²SCAN than its usual form), ferromagnetic fcc Co (lower in r²SCAN than its usual form) and ferromagnetic fcc Ni.", "Our list of phases has no other structure of this formula, so none was compared.", "r²SCAN puts the magnetic metals Cr, Fe and Co too low in energy beside many of their compounds, so one that has been made can seem unstable, most of all where that element is among its competing phases. In our tests, the formation energies of CoSb, Co₂P, Zr₂Co, HfCo₂, FeGe, FeSi and Cr₃Si lay about 0.1 to 0.2 eV per atom above measured ones, but those of Pt's alloys with Cr or Fe (CrPt₃, FePt, FePt₃ and Fe₃Pt) lay about as far below.", "r²SCAN can give a metal moments that are too large, or that the real one lacks, and can choose the wrong order."], "structure": {"cell": {"a": 4.735, "c": 24.714}, "sites": [["Zr", "3a", 0, 0, 0], ["Zr", "6c", 0, 0, 0.1369], ["Co", "3b", 0, 0, 0.5], ["Co", "18h", 0.1667, 0.8333, 0.2518], ["Ni", "6c", 0, 0, 0.3332]], "relaxed_in": "r²SCAN", "before_relaxation": {"source": "a calculated one from the Alexandria database", "space_group": "R-3m", "cell": {"a": 4.804, "c": 24.047}, "sites": [["Zr", "3a", 0, 0, 0], ["Zr", "6c", 0, 0, 0.1384], ["Co", "3b", 0, 0, 0.5], ["Co", "18h", 0.1655, 0.8345, 0.2501], ["Ni", "6c", 0, 0, 0.334]]}}, "values": {"formation_energy_eV_per_atom": -0.227, "energy_above_hull_meV_per_atom": 37, "cohesive_energy_eV_per_atom": 5.18, "band_gap_eV": 0.0, "states_at_fermi_level_per_eV_per_atom": 0.55, "unenhanced_sommerfeld_coefficient_mJ_per_K2_per_mol_of_atoms": 1.29, "density_g_per_cm3": 8.34, "volume_Å3_per_atom": 13.33, "magnetic_order": "ferromagnetic", "kind_of_order_is_decided_in_this_method": true, "net_moment_μB_per_formula_unit": 8.71, "dimensions_of_bonding": 3, "is_polar": false, "nearest_neighbours_Å": {"Co–Co": 2.37, "Co–Ni": 2.43, "Zr–Co": 2.73, "Zr–Ni": 2.73}, "neighbours": {"Zr1": "6 Ni at 2.73 Å, 12 Co at 3.11 Å and 2 Zr at 3.38 Å", "Zr2": "12 Co (6 at 2.73, 3 at 2.83 and 3 at 3.15 Å) and 4 Zr (3 at 3.10 and 1 at 3.38 Å)", "Co1": "6 Co at 2.51 Å and 6 Zr at 2.83 Å [icosahedron]", "Co2": "5 Co (4 at 2.37 and 1 at 2.51 Å), 2 Ni at 2.43 and 2.44 Å and 5 Zr (2 at 2.73, 2 at 3.11 and 1 at 3.15 Å) [icosahedron]", "Ni": "6 Co (3 at 2.43 and 3 at 2.44 Å), 3 Zr at 2.73 Å and 3 Ni at 2.73 Å"}, "lowest_mixture_of_other_formulas": [{"formula": "Zr6Co23", "space_group": "Fm-3m", "share_of_atoms": 0.663, "formation_energy_eV_per_atom": -0.195, "structure_is_from": "the Materials Project"}, {"formula": "ZrNi3", "space_group": "P6_3/mmc", "share_of_atoms": 0.222, "formation_energy_eV_per_atom": -0.441, "structure_is_from": "the Materials Project"}, {"formula": "ZrCo", "space_group": "Pm-3m", "share_of_atoms": 0.114, "formation_energy_eV_per_atom": -0.318, "structure_is_from": "the Materials Project"}], "energy_above_that_mixture_meV_per_atom": 37}, "notes_on_the_results": {"notes": ["The relaxed crystal is itself among the listed phases, one from Alexandria."]}, "run_times": {"relaxation_and_ground_state": ["The learned potential PET-OMat, first guess at the structure, which DFT may not use (12 atoms): 11 s on 4 vCPUs (AMD EPYC).", "r²SCAN single point, 2 runs (12 atoms, spin-polarised): 45 s (64 k-points) and 71 s (338 k-points, light settings) on 4 vCPUs (AMD EPYC).", "r²SCAN relaxation, 3 runs (spin-polarised): from 20 s (12 atoms, 256 k-points, 8 steps) to 2.7 min (24 atoms, 128 k-points, 11 steps) on 16 vCPUs (AMD EPYC), summing to 3.4 min.", "r²SCAN single point, 4 runs (12 atoms, 338 k-points, light settings): from 14 s to 32 s (spin-polarised) on 4 vCPUs (AMD EPYC), summing to 95 s.", "r²SCAN single point, 11 runs (spin-polarised): from 6 s (12 atoms, 392 k-points, light settings) to 4.9 min (24 atoms, 196 k-points, light settings) on 16 vCPUs (AMD EPYC), summing to 8.6 min.", "r²SCAN single point with band energies (12 atoms, 578 k-points, bands at 154 k-points, spin-polarised): 28 s on 16 vCPUs (AMD EPYC).", "Together these used 3.6 vCPU-hours."]}}